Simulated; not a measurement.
{"formula": "Bi4MnSe7", "space_group": "C2/m", "property": "lattice thermal conductivity", "of": {"temperature_K": 300}, "method": {"name": "harmonic phonons by finite displacements in r²SCAN+rVV10", "program": "Our DFT code for the forces and phonopy 4.13 for the interpolation, with our own scripts for the force constants and sums", "known_error": "In our tests of r²SCAN, 11 of 136 crystals with a measured structure had an imaginary mode, and in 7 crystals whose lowest mode was at 20i to 73i cm⁻¹, VASP's lay within 9 cm⁻¹ of it."}, "notes": ["Wavevectors q are in the reciprocal axes of the conventional cell.", "The vibrations are calculated without spin–orbit coupling, which can shift them with such heavy atoms.", "The remaining notes are on the crystal's structure and ground state.", "A non-collinear magnetic order, of which none was calculated, may be lower.", "The ground state's band edges weren't searched for again with spin–orbit coupling, so its gap with that may be too wide. The ground state's two gaps alone don't show whether spin–orbit coupling has inverted the bands.", "Without spin–orbit coupling, the gap in r²SCAN+rVV10 of a compound of Pb, Bi or Po can be far wider than the real one, as it is in PbTe and Bi₂Te₃.", "With spin–orbit coupling a gap in r²SCAN+rVV10 is usually too narrow, unless the bands are inverted, so it needn't be nearer the real one than the gap without.", "r²SCAN+rVV10 can choose the wrong magnetic order, or give one to a crystal that really has none."], "caution": "Some of these results are doubtful; see the notes after them.", "structure": {"cell": {"a": 13.381, "b": 4.106, "c": 12.397, "beta": 104.91}, "sites": [["Bi", "4i", 0.1221, 0, 0.4275], ["Bi", "4i", 0.3204, 0, 0.1604], ["Mn", "2a", 0, 0, 0], ["Se", "2d", 0, 0.5, 0.5], ["Se", "4i", 0.028, 0, 0.8014], ["Se", "4i", 0.258, 0, 0.6464], ["Se", "4i", 0.3519, 0, 0.9497]], "relaxed_in": "r²SCAN+rVV10", "starting_structure": "a calculated one, made by putting other elements into a structure from the Materials Project or the Crystallography Open Database and relaxing it with the learned potential PET-OMat"}, "values": {"conductivity_W_per_m_K": null}, "ground_state": {"method": "r²SCAN+rVV10", "program": "our DFT code", "energy_above_hull_meV_per_atom": 11, "magnetic_order": "antiferromagnetic"}, "notes_on_the_results": {"notes": ["No conductivity was calculated, since the Boltzmann equation needs every phonon to be real.", "There are imaginary modes at 3 of the 6 wavevectors that were calculated. The lowest calculated mode is 19i cm⁻¹ at the zone-boundary point q = (1, 0, 0). It has 85% of its kinetic energy on Se and 12% on Bi. Se moves furthest. So the crystal would probably distort at 0 K, unless zero-point motion prevents it. Heat can make such a structure stable, which harmonic phonons can't show."]}, "run_times": {"this_property": ["Our DFT code, r²SCAN+rVV10 single point, 106 runs (spin-polarised): from 51 s (24 atoms, 100 k-points) to 6.4 min (48 atoms, 50 k-points) on 16 vCPUs (AMD EPYC), summing to 5.9 h.", "Our DFT code, PBEsol+U single point (24 atoms, 18 k-points, spin-polarised): 30 s on 4 vCPUs (AMD EPYC).", "Our DFT code, PBEsol+U single point, 2 runs (24 atoms, spin-polarised): 21 s (60 k-points) and 31 s (96 k-points) on 16 vCPUs (AMD EPYC).", "Our DFT code, PBEsol+U relaxation (24 atoms, 36 k-points, spin-polarised, 8 steps): 44 s on 16 vCPUs (AMD EPYC).", "Our DFT code, PBEsol+U single point with band energies, 2 runs (24 atoms, 60 k-points, spin-polarised): 29 s (bands at 14 k-points) and 47 s (bands at 82 k-points) on 16 vCPUs (AMD EPYC).", "Our DFT code, PBEsol+U DFPT permittivity and Born charges with their ground state (24 atoms, 42 k-points, 120-point k-mesh for the density and further k-points of its own for the field's response, spin-polarised): 11 min on 32 vCPUs (Intel Xeon).", "phonopy, phonon spectrum and thermal properties from given force constants (12 atoms): 5 s on 4 vCPUs (AMD EPYC).", "phonopy, phonon density of states from given force constants (12 atoms): 3 s on 4 vCPUs (AMD EPYC).", "Together these used 100 vCPU-hours."]}}